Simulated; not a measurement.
{"formula": "C14H16N2O2", "space_group": "C2/c", "property": "Bader charges", "method": {"name": "r²SCAN+rVV10, with Bader's analysis of the density", "program": "our DFT code", "known_error": "In our tests on over 100 crystals, our DFT code's and VASP's mean charges of an element differed by 0.01 e in the median, and by about 0.3 e at most, in perchlorates, where our DFT code's match a calculation with all the electrons."}, "notes": ["Sites are numbered by element in the order of the structure's list, and are given only where an element's atoms differ by 0.05 e or more.", "A Bader charge is not an oxidation state: in a salt it's usually smaller, and in an alloy it also counts how the atoms share the space.", "Our own script averages the atoms' charges, and gives any maximum of the density on a bond between two like atoms of a non-metal or metalloid to those atoms.", "The remaining notes are on the crystal's structure and ground state.", "In a crystal of molecules, the gap in r²SCAN+rVV10 was typically 35 to 45% narrower than by G₀W₀ in our tests."], "structure": {"cell": {"a": 25.75, "b": 5.796, "c": 8.132, "beta": 104.22}, "sites": [["C", "8f", 0.0296, 0.0294, 0.2868], ["C", "8f", 0.0965, 0.1916, 0.9759], ["C", "8f", 0.1076, 0.3822, 0.0863], ["C", "8f", 0.1373, 0.0481, 0.9525], ["C", "8f", 0.1607, 0.4268, 0.1703], ["C", "8f", 0.1901, 0.0957, 0.0379], ["C", "8f", 0.2017, 0.2844, 0.1458], ["H", "8f", 0.0301, 0.4371, 0.0876], ["H", "8f", 0.0415, 0.1891, 0.3587], ["H", "8f", 0.0509, 0.0172, 0.186], ["H", "8f", 0.0733, 0.3833, 0.7111], ["H", "8f", 0.1289, 0.0995, 0.3686], ["H", "8f", 0.1694, 0.4269, 0.7563], ["H", "8f", 0.2218, -0.0153, 0.0175], ["H", "8f", 0.2428, 0.3218, 0.2116], ["O", "8f", 0.0431, 0.1642, 0.8978], ["N", "8f", 0.0653, 0.4779, 0.6035]], "relaxed_in": "r²SCAN+rVV10", "starting_structure": "a measured one from the Crystallography Open Database"}, "values": {"mean_charges_e": {"C": 0.17, "H": 0.15, "O": -1.16, "N": -1.2}, "charges_of_unlike_sites_e": {"C1": 0.46, "C2": 0.43, "C3": 0.42, "C4": -0.03, "C5": -0.03, "C6": -0.03, "C7": -0.04, "H1": 0.41, "H2": 0.07, "H3": 0.05, "H4": 0.42, "H5": 0.07, "H6": 0.06, "H7": 0.05, "H8": 0.05}, "mean_basin_volumes_Å3": {"C": 10.3, "H": 5.6, "O": 12.6, "N": 16.0}}, "ground_state": {"method": "r²SCAN+rVV10", "program": "our DFT code", "energy_above_hull_meV_per_atom": 183, "magnetic_order": "none"}, "notes_on_the_results": {"notes": ["The remaining notes are on the crystal's structure and ground state.", "Its volume ends 5% smaller than in the measured structure from which it began. The calculation leaves out thermal and zero-point expansion."]}, "run_times": {"this_property": ["Our DFT code, r²SCAN+rVV10 single point with Bader charges (68 atoms, 80 k-points): 32 s on 16 vCPUs (Intel Xeon)."]}}